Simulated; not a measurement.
{"formula": "CH4N8O4", "space_group": "Pc", "property": "effective masses", "method": {"name": "r²SCAN+rVV10 without spin–orbit coupling or phonons, as the bare bands' conductivity masses, averaged over each edge's carriers at 300 K", "program": "The DFT code and BoltzTraP2 26.3.1"}, "notes": ["A carrier's mass is the harmonic mean over directions.", "The distance to the next band is the least at one k-point, among the states within 0.1 eV of the edge.", "A density-of-states mass gives the effective density of states at 300 K, and can lie under the conductivity mass where a band isn't parabolic.", "Values are capped at 50 mₑ. A heavier mass is only rough, and the interpolation's noise can make it far too light.", "Coordinates of k are in the reciprocal axes of the conventional cell.", "The remaining notes are on the crystal's structure and ground state.", "In a crystal of molecules, the gap in r²SCAN+rVV10 was typically 35 to 45% narrower than by G₀W₀ in our tests."], "values": {"electron_mass_mₑ": 5.9, "electron_masses_by_direction_mₑ": {"at 9° from the normal to the bc plane": 2.3, "at 9° from c": 16, "along b": "over 50"}, "electron_density_of_states_mass_mₑ": 7.0, "effective_density_of_conduction_states_at_300_K_per_cm3": 4.6e+20, "conduction_bottom_at": "zone-boundary point k = (0.5, 0, 0)", "distance_to_the_next_conduction_band_eV": 0.0, "hole_mass_mₑ": 15, "hole_masses_by_direction_mₑ": {"at 8° from a": 7.0, "at 8° from the normal to the ab plane": 21, "along b": "over 50"}, "hole_density_of_states_mass_mₑ": 12, "effective_density_of_valence_states_at_300_K_per_cm3": 1e+21, "valence_top_at": "zone-boundary point k = (0.5, 0.5, 0)", "distance_to_the_next_valence_band_eV": 0.0}, "structure": {"cell": {"a": 4.507, "b": 9.402, "c": 8.915, "beta": 119.33}, "sites": [["C", "2a", 0.0002, 0.2215, 0.0004], ["H", "2a", 0.0944, 0.1989, 0.2624], ["H", "2a", 0.1575, 0.3688, 0.8872], ["H", "2a", 0.3044, 0.3913, 0.1081], ["H", "2a", 0.7535, 0.1334, 0.7462], ["O", "2a", 0.1074, 0.2334, 0.6802], ["O", "2a", 0.2627, 0.1877, 0.491], ["O", "2a", 0.3929, 0.4661, 0.3255], ["O", "2a", 0.7174, 0.4475, 0.601], ["N", "2a", 0.0737, 0.2501, 0.5364], ["N", "2a", 0.168, 0.3346, 0.9976], ["N", "2a", 0.6438, 0.4154, 0.454], ["N", "2a", 0.6733, 0.0299, 0.9266], ["N", "2a", 0.7773, 0.0514, 0.085], ["N", "2a", 0.8077, 0.132, 0.8713], ["N", "2a", 0.8288, 0.3277, 0.4075], ["N", "2a", 0.9798, 0.1678, 0.135]], "relaxed_in": "r²SCAN+rVV10", "starting_structure": "a measured one from the Crystallography Open Database"}, "ground_state": {"method": "r²SCAN+rVV10", "program": "dft", "energy_above_hull_meV_per_atom": 574, "magnetic_order": "none"}, "notes_on_the_results": {"notes": ["Electrons, whose edge lies at the zone-boundary point k = (0.5, 0, 0): 2.33 mₑ at 9° from the normal to the bc plane, 16.4 at 9° from c and 68 along b, with a harmonic mean of 5.95. Their density-of-states mass, with all bands and valleys, is 7.00 mₑ. At the edge's own wavevector, the next band lies 0.15 eV higher. Among the states within 0.1 eV of the edge, that vertical distance falls to zero.", "Holes, whose edge lies at the zone-boundary point k = (0.5, 0.5, 0): 7.00 mₑ at 8° from a, 21.3 at 8° from the normal to the ab plane and 100 along b, with a harmonic mean of 15.0. Their density-of-states mass, with all bands and valleys, is 11.7 mₑ. At the edge's own wavevector, the next band lies 0.06 eV lower. Among the states within 0.1 eV of the edge, that vertical distance falls to zero."], "on_the_method": {"known_error": "We have no test on crystals of molecules or on bands as narrow as its electrons' and holes', whose masses depend strongly on the functional, and whose real carriers often hop as small polarons."}}, "run_times": {"this_property": ["r²SCAN+rVV10 single point with band energies, 5 runs (34 atoms, 36 k-points): from 16 s (bands at 58 k-points) to 62 s (bands at 268 k-points) on 16 vCPUs, summing to 3.5 min.", "BoltzTraP2, band interpolation and Boltzmann transport (34 atoms, 6 bands, 434 irreducible k-points): 4 s on 4 vCPUs (AMD EPYC).", "Together these used 56 vCPU-minutes."]}}